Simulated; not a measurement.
{"formula": "UPt5", "space_group": "F-43m", "property": "electric field gradients and quadrupole couplings", "method": {"name": "r²SCAN", "program": "dft", "known_error": "These runs use the DFT code's usual PAW data, as the ground state did."}, "notes": ["The gradients are for atoms at rest. Vzz is the tensor's principal value of largest size. A site's number counts its element's sites in the structure's order.", "Spin–orbit coupling is left out, which can move the gradients at and beside U and Pt. In our tests it moved some heavy elements' by next to nothing, and Bi's in Bi₂Se₃ by over half.", "The gradients are those of the magnetic state, whose order, uneven filling of the orbitals or slight distortion can give a site a gradient or an asymmetry that the structure's symmetry forbids. Where it makes a site's atoms differ, the largest is given.", "The remaining notes are on the crystal's structure and ground state.", "A partly filled 5f shell has several states in r²SCAN, and a calculation can end in one that is up to 0.1 eV per atom above the lowest, with another gap and another ranking of the magnetic orders. In our tests, r²SCAN's volumes for metals with moments on uranium ran from 4% too small to 7% too large.", "DFT can miss strong correlation in the 5f bands of uranium, so the real states at the Fermi level may be quite different.", "r²SCAN can give a metal moments that are too large, or that the real one lacks, and can choose the wrong order."], "caution": "Some of these results are doubtful; see the notes after them.", "values": {"sites": {"U": {"Vzz_1e21_V_per_m2": null}, "Pt1": {"Vzz_1e21_V_per_m2": -1.08, "asymmetry": 0.97}, "Pt2": {"Vzz_1e21_V_per_m2": -17.4, "asymmetry": 0.04, "Vzz_axis": "along ⟨111⟩"}}}, "structure": {"cell": {"a": 7.476}, "sites": [["U", "4a", 0, 0, 0], ["Pt", "4c", 0.25, 0.25, 0.25], ["Pt", "16e", 0.6245, 0.6245, 0.6245]], "relaxed_in": "r²SCAN", "starting_structure": "a calculated one from the Materials Project"}, "ground_state": {"method": "r²SCAN", "program": "dft", "energy_above_hull_meV_per_atom": 0, "magnetic_order": "antiferromagnetic", "kind_of_order_is_decided_in_this_method": false}, "notes_on_the_results": {"notes": ["In 10²¹ V/m², Vzz comes out as −10.7 (asymmetry 0.00) at U. That isn't given as a value, since the f shell may be partly filled, and this calculation can't be relied on for which of its orbitals are filled.", "The structure's symmetry would allow no gradient at Pt1, but the magnetic order, or a distortion too slight to be shown, breaks that symmetry.", "The gradient at Pt1 and Pt2 is what is left of large parts that cancel.", "We haven't compared a gradient at Pt1 and Pt2 with measurement, so the known error doesn't cover it.", "Where the asymmetry is near 1, Vzz's sign and axis say little.", "The remaining notes are on the crystal's structure and ground state.", "The ground state's moments on uranium are the spins alone, without the orbital moments that spin–orbit coupling brings. The real moments on uranium, and their order, may be quite different, and in many such metals they vanish.", "The magnetic order is undecided, since the states that were compared may fill their orbitals differently."]}, "run_times": {"this_property": ["r²SCAN single point with electric field gradients, 3 runs (24 atoms, 432 k-points, spin-polarised): 3.6 to 8.3 min each on 16 vCPUs (Intel Xeon), summing to 16 min.", "r²SCAN search for the lowest filling of the orbitals with electric field gradients (24 atoms, 432 k-points, spin-polarised): 17 min on 16 vCPUs (Intel Xeon).", "r²SCAN single point with electric field gradients on a coarser k-mesh as a check, 3 runs (24 atoms, 245 k-points, spin-polarised): 2.5 to 5.3 min each on 16 vCPUs (Intel Xeon), summing to 13 min.", "r²SCAN search for the lowest filling of the orbitals with electric field gradients on a coarser k-mesh as a check (24 atoms, 245 k-points, spin-polarised): 48 min on 16 vCPUs (Intel Xeon).", "Together these used 25 vCPU-hours."]}}